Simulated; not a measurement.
{"formula": "Sr3Cu2In9", "space_group": "Immm", "property": "optical response and colour of a metal", "method": {"name": "r²SCAN", "program": "dft", "known_error": "In our tests on 21 metals, its reflectance near 633 nm missed the measured one by 4 percentage points in the median, but by 19 to 28 in copper, TiN and AuAl₂, and in an earlier test by 38 in VN."}, "notes": ["The spectrum is that of independent particles, without local fields or spin–orbit coupling. The free electrons' damping isn't calculated, but taken as 0.1 eV. The transitions between bands are smeared by 0.1 eV, and their lifetimes, which would smooth peaks and dips, are left out.", "A reflectance is a flat surface's at normal incidence, and the colour is that of its mirror reflection in daylight. They and ε are means over polarisations. The film is free-standing and has that mean ε, and the sunlight is AM1.5G. The sphere is far smaller than the wavelength, and a value for a range is a mean over photon energy. The dip is the lowest clear local minimum from 390 to 750 nm, and its place is only rough.", "The lowest plasmon is taken as the first energy at which ε₁ rises through zero with an ε₂ under 2, or under 5 if that zero is sharp. The strongest peak of energy loss can lie far higher. Over 8 eV ε₁ often grazes zero, so the plasmon can be many eV wide, and another zero could have counted. Its energy hasn't been tested against measurement."], "values": {"unscreened_plasma_energy_of_free_electrons_eV": 4.2, "least_unscreened_plasma_energy_over_polarisations_eV": 3.69, "polarisation_of_plasmon_and_onset": "along a", "lowest_plasmon_eV": 11.27, "interband_onset_eV": null, "reflectance_percent": {"450 nm": 65, "550 nm": 62, "633 nm": 61, "650 nm": 61}, "permittivity_at_633_nm": {"ε1": -3.4, "ε2": 24}, "dip_in_reflectance": {"wavelength_nm": 620, "reflectance_percent": 61}, "interband_ε2": {"0.5 eV": 64, "0.75 eV": 59, "1 eV": 40, "1.25 eV": 30, "1.5 eV": 27, "2 eV": 24, "3 eV": 13, "5 eV": 4.4}, "plasmonic_quality_−ε1/ε2_at_633_nm": 0.14, "colour_CIELAB": {"L*": 83, "a*": 0, "b*": -2, "C*": 2}, "sunlight_absorbed_by_an_opaque_piece_percent": 35, "daylight_through_a_10_nm_film_percent": 18, "width_of_hyperbolic_range_eV": 0.0, "absorption_of_a_small_sphere_in_water_um2_per_um3": {"400 to 700 nm": 13, "700 to 1350 nm": 4.5}, "mean_interband_ε2_from_800_to_2500_nm": 43}, "structure": {"cell": {"a": 4.736, "b": 11.131, "c": 13.618}, "sites": [["Sr", "2a", 0, 0, 0], ["Sr", "4i", 0, 0, 0.314], ["Cu", "4h", 0, 0.2214, 0.5], ["In", "2d", 0.5, 0, 0.5], ["In", "8l", 0, 0.2815, 0.127], ["In", "8l", 0, 0.3672, 0.3409]], "relaxed_in": "r²SCAN", "starting_structure": "a calculated one from the Alexandria database"}, "ground_state": {"method": "r²SCAN", "program": "dft", "energy_above_hull_meV_per_atom": 59, "magnetic_order": "none"}, "notes_on_the_results": {"notes": ["The free electrons' plasma energy is 4.20 eV (4.6 along a, 4.3 along b and 3.7 along c). The plasmon is given for light polarised along a, where the crystal conducts best. That polarisation's ε₁ first rises through zero at 1.16 eV, but with an ε₂ of 16 that is too damped to count as a plasmon. The lowest zero that is sharp, or has little loss, is the plasmon at 11.27 eV.", "For light polarised along a, the ε₂ of the transitions between bands is already over 1 at 0.3 eV, the lowest energy that is looked at, so no onset is given. A clear window, in which it stays under 1 just above the plasmon, is looked for only where the plasmon lies under 5 eV.", "At 633 nm, by axis, ε is 6.2 + 30i along a, −6.1 + 16i along b and −10 + 24i along c. Depending on the polarisation, it reflects 58% along a, 59% along b and 66% along c, a contrast of 8 points.", "The absorption of a small sphere of it in water has no strong, clear peak between 0.5 and 5 eV, but rises to 118 μm² per μm³ by 5 eV. The sphere's plasmon needs ε₁ near −3.5 and a small ε₂.", "From 1.16 eV to 2.11 eV, ε₁ is negative for one polarisation and positive for another, and that is the widest of several such stretches. But to count as hyperbolic it has to be larger in size than ε₂ in both, and no such range is 0.05 eV wide. Within that stretch it comes nearest at 1.64 eV, where ε is 13 + 21i along a, −13 + 19i along b and −16 + 33i along c."]}, "run_times": {"this_property": ["r²SCAN single point with independent-particle optics (14 atoms, 160 k-points, 80-point k-mesh for the optics, 209 bands, k·p interpolation between the k-points): 3.4 min on 4 vCPUs (Intel Xeon)."]}}